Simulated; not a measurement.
{"formula": "MnAuSn", "space_group": "F-43m", "property": "surface energy and work function", "of": {"face": "(1 1 1)", "terminations": ["Sn, with Au at 0.92 Å beneath it as cut", "Mn, with Au at 0.92 Å beneath it as cut"]}, "method": {"name": "r²SCAN on a slab", "program": "dft", "known_error": "In our r²SCAN tests on four faces of Fe and Ni, work functions were 0.25 to 1.0 eV too low, and Fe's mean surface energy matched measurement; other magnets' are untested."}, "notes": ["The slab was started in the crystal's magnetic order, and no other was tried at the face.", "The surface stress is rough: in our test on one face of a metal, it went from 0.8 to 1.9 N/m with the mesh and the thickness.", "The moments are sizes, for each element's outermost atoms, however deep those lie. Each is within a sphere whose radius is about 0.4 of its atom's shortest bond, so a change in that bond at the face changes the value by that alone.", "The cut breaks 17.2 Mn–Sn (3.17 Å), 5.7 Au–Sn (2.75 Å) and 5.7 Mn–Au (2.75 Å) bonds per nm², for the two new faces together.", "The slab's two sides differ, so its energy and stress are their means, and any pair of numbers is in the order of the terminations.", "The slab is bare and stoichiometric. A learned potential (PET-OMat) chose its cut and starting positions, from which r²SCAN relaxed it, with its middle held. A reconstruction may have been missed, and no other thickness was tried.", "The values leave out spin–orbit coupling.", "The remaining notes are on the crystal's structure and ground state.", "r²SCAN can give a metal moments that are too large, or that the real one lacks, and can choose the wrong order.", "r²SCAN's large moments on Mn made several metals' volumes over 5% too large in our tests."], "structure": {"cell": {"a": 6.344}, "sites": [["Mn", "4a", 0, 0, 0], ["Au", "4c", 0.25, 0.25, 0.25], ["Sn", "4b", 0.5, 0.5, 0.5]], "relaxed_in": "r²SCAN", "starting_structure": "a calculated one from the Materials Project", "slab": {"atoms": 12, "thickness_A": 14.7, "surface_cell": {"a": 4.49, "b": 4.49, "gamma": 120.0}}}, "values": {"mean_surface_energy_J_per_m2": 1.0, "work_function_eV": [4.3, 3.95], "mean_tensile_surface_stress_averaged_over_directions_N_per_m": -0.8, "outer_atoms_move_out_from_slab_middle_A": [{"Sn": -0.13}, {"Mn": -0.37}], "moment_within_spheres_of_topmost_atoms_μB": [{"Mn": 4.21}, {"Mn": 4.17}], "their_moment_within_spheres_in_the_crystal_μB": [{"Mn": 4.25}, {"Mn": 4.25}]}, "ground_state": {"method": "r²SCAN", "program": "dft", "energy_above_hull_meV_per_atom": 0, "magnetic_order": "ferromagnetic"}, "run_times": {"this_property": ["The learned potential PET-OMat, first guess at the structure, which DFT may not use (3 atoms): 11 s on 4 vCPUs (AMD EPYC).", "The learned potential PET-OMat, screening and relaxations of candidate slabs, 4 runs (at most 96 atoms): from 29 s (1 face) to 2.4 min (8 faces) on 16 vCPUs (AMD EPYC), summing to 4.6 min.", "r²SCAN relaxation in a fixed cell, 3 runs (spin-polarised, cell with vacuum): from 16 s (12 atoms, 81 k-points, 4 steps) to 76 s (24 atoms, 36 k-points, 6 steps) on 16 vCPUs (AMD EPYC), summing to 2.3 min.", "r²SCAN single point, 4 runs (spin-polarised): from 21 s (12 atoms, 169 k-points, cell with vacuum) to 77 s (24 atoms, 81 k-points, cell with vacuum) on 16 vCPUs (AMD EPYC), summing to 3.3 min.", "r²SCAN single point, 2 runs (3 atoms, spin-polarised): 1.8 min (3,042 k-points) and 3.3 min (3,393 k-points) on 4 vCPUs (AMD EPYC).", "Together these used 3.1 vCPU-hours.", "These runs were for 3 cuts of its faces together."]}}